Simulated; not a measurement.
{"step": "MoH2Cp2* → MoHCp2* + H*", "covered_by": "O*, 18 in the cell, or 10.8 a nm²", "abbreviations": {"Cp": "cyclopentadienyl, C5H5"}, "face": "Mo(321)", "about": "Part of a network of reactions for the thermal atomic layer deposition of Mo on itself. The slab was cut from the crystal at rev-vdW-DF2's lattice (a = 3.149 Å), and is 8.2 Å thick, with its lowest 45% of atoms held. It has narrow (110) terraces, between close-packed steps. In rev-vdW-DF2's tests of this slab with Cl, CO and an adatom, a finer k-mesh than the energies' moved an energy of adsorption by up to 0.02 eV (0.9%), a wider cell (where the site was the same) by 0.010 eV (0.5%), and more held layers by 0.007 eV (0.4%), where the percentages are of those energies' mean size.", "method": "Plane-wave PAW DFT in our DFT code. rev-vdW-DF2 made the structures and vibrations, from starts that learned potentials proposed, and r²SCAN+rVV10, optB88-vdW and RPBE are single points on those structures. optB88-vdW is close kin to rev-vdW-DF2, so their agreement shows little. RPBE has no dispersion, so it binds large fragments too weakly, to the slab and to each other. A star marks what is adsorbed. Energies are electronic, with no zero-point energy unless they say so. PET-MAD ran with D3 dispersion. The slab is Mo99, with its lowest 45 atoms held, in a cell of 1.67 nm² by 25 Å, with a dipole correction. Its k-mesh is 2×2 shifted for structures and 2×2 shifted for energies, which are extrapolated from a Gaussian smearing of 0.2 eV. Each energy had a search for lower electronic states. rev-vdW-DF2's also tested for a magnet, and the other methods have spin only where it found one. In a bond or a structure the slab's atoms are marked (s) and the layer's (l), and z is from the slab's highest atom under the layer alone. Atoms count as bonded within 1.22 times the sum of their covalent radii plus 0.1 Å, and hollows of different stacking aren't told apart. Wavenumbers are with the slab held still, so by the reduced mass the stretch of a bond to one of its atoms is too low, by up to about half where that atom is much the lighter. The layer is held still too, so the stretch of a heavy atom's bond to one of its light atoms can be several times too low. The layer's copies are spectators, and whatever the equation names is added to them. Every structure has that same count, which stay whole on the slab but are arranged anew, and its energy is taken against the layer alone, as its own search arranged it, which needn't be the lowest way. What is added can squeeze the spectators into the rest of a small cell, which can cost more than on a wide face at this coverage. Only a metal atom that is added, bare or in a complex, may bond to spectators, and not if one of its ligands is their like. Any other bond to one counts as another species, and so as another step. Whether such a layer would form, or last at a process's temperature, isn't tested here. Each reactant and product is at its lowest found, in a cell of its own with the whole layer. But MoH2Cp2* was sought by landing the free molecule, so a lower form may lie behind a barrier. A path may pass through such a form, and the values still count from the given one.", "the_layer_alone_in_rev-vdW-DF2": {"copies_by_their_bonds": {"O to 3 Mo": 18}}, "search": "The learned potential PET-MAD began 18 scans and 40 guesses with the bonds half made, tried tops in 64 further arrangements of the spectators, and refined the lowest. DFT tried 1 of its lowest paths, and a lower one may exist. Moves between sites, of the spectators too, are taken to be faster than the step.", "known_errors": ["Against 15 barriers of small molecules on Ru, Rh, Ir and NiAl, derived from measurements (three are those of functionals that match molecular beams, one of them RPBE), the mean absolute error was 0.41 eV (46% of the mean size) in rev-vdW-DF2, 0.50 (55%) in r²SCAN+rVV10, 0.35 (39%) in optB88-vdW and 0.16 (18%) in RPBE. On average rev-vdW-DF2 put the 7 from the gas 0.56 eV (77%) too low, the 5 splittings on the surface 0.29 eV (31%) too low and the 3 recombinations 0.28 eV (22%) too high. In rev-vdW-DF2, 29 differences between them of over 0.2 eV (0.87 on average) were 58% off, and 86% had the right sign. So rev-vdW-DF2 missed our pass mark (0.2 eV and 25%, with differences under 50% off and 85% right in sign). RPBE met it. Trends between faces are barely tested. No measured case had a halogen, a precursor or a large ligand, or was on Mo or a silicide.", "In all 26 whole reactions that were checked against tabulated enthalpies (of metal halides, carbonyls and RuO₄), all four methods put the way from the gaseous precursor to the film too far uphill, by a mean 1.6 to 1.9 eV a molecule (47% to 57% of the mean size). Their spread doesn't show this error, and how it's shared among the steps is unknown.", "That check is of clean faces. Among spectators only two values were checked, water's binding among O on Ru and CO's barrier to burning among O on Rh (with 0.44 of a layer, against the measured 0.5), and the mean absolute error was 0.18 eV (20% of the mean size) in rev-vdW-DF2, 0.33 (37%) in r²SCAN+rVV10, 0.18 (21%) in optB88-vdW and 0.27 (30%) in RPBE. These are too few for a pass.", "A lower arrangement may exist. A fragment that is no step's reactant has seldom had such a start.", "Of 161 random states and tops on covered faces, a search twice as long from another seed found one lower by over 0.1 eV for 29 (18%), by 1.12 eV at most, and only a higher one for 25. It found one for 1 of the 2 that had none.", "In 14 random cases with no spin in the narrower cells, VASP's r²SCAN+rVV10 gave the saddles' heights over their two ends within 0.008 eV of this program's on average (1.0% of their mean size), and 0.04 eV at worst."], "outcome": "On the lowest proposed path DFT found no saddle, and its start relaxed straight to the products. The top is no stationary point: DFT relaxed it with its reacting coordinates held where PET-MAD's path was highest, and with springs on any other bond within the adsorbate that was about to part.", "top_above_the_reactants_eV": {"covered": {"rev-vdW-DF2": -0.01, "r²SCAN+rVV10": -0.04, "optB88-vdW": 0.02, "RPBE": 0.07, "range": "0.11 eV, of values near zero (0.06 eV without RPBE)"}, "clean": {"rev-vdW-DF2": 0.08, "r²SCAN+rVV10": 0.06, "optB88-vdW": 0.16, "RPBE": 0.1}}, "top_above_the_free_molecule_eV": {"covered": {"rev-vdW-DF2": -1.53, "r²SCAN+rVV10": -1.9, "optB88-vdW": -1.38, "RPBE": 1.19, "range": "3.09 eV, 206% of their mean size (0.52 eV without RPBE)", "signs": "differ, but only by RPBE's"}, "clean": {"rev-vdW-DF2": -4.48, "r²SCAN+rVV10": -5.0, "optB88-vdW": -4.15, "RPBE": -2.1}}, "entrance": "PET-MAD pressed the molecule through the layer onto the slab and lifted it off in several ways, and DFT relaxed only the highest point of the lowest one or two, with the height of its centre held and springs that keep its bonds from stretching far, which can raise it. A point whose layer then moved by over 0.8 Å is passed over, so the easiest way in may be lower. It lay 2.8 Å from the slab, and at -0.82 eV against the free molecule in rev-vdW-DF2. So no clear barrier over the gas was seen, but the potential may hide one further in. In rev-vdW-DF2 it takes 0.5 eV/Å to hold it there, so it's on a steep slope, and the top lies elsewhere.", "rates": {"about": "By transition-state theory, at kT/h over the highest in free energy of the top and the two sides, with no tunnelling, diffusion or count of equivalent paths. Where two fragments meet, a constant is per site, and is to be multiplied by both coverages. The adsorbate's atoms vibrate harmonically on a rigid slab, with imaginary modes and those under 50 cm⁻¹ raised to that, which understates the entropy of what is loosely bound. They leave out the layer's own vibrations and the entropy of its arrangements. The products apart have no energy here, so no rise to them is counted.", "°C": [200, 300, 400], "forward": {"rev-vdW-DF2_zero_point_change_to_the_top_eV": -0.01, "rev-vdW-DF2_prefactor_over_the_top_at_300_°C_per_s": "5.6e+12", "log10_rate_constant_per_s": {"rev-vdW-DF2": [12.9, 12.9, 12.9], "r²SCAN+rVV10": [13.0, 13.1, 13.1], "optB88-vdW": [12.6, 12.7, 12.7], "RPBE": [12.1, 12.2, 12.3], "range": [0.9, 0.9, 0.8], "range_without_RPBE": [0.4, 0.4, 0.4]}}, "from_the_gas": {"about": "Of an ideal gas that is trapped at every collision, and then either leaves or takes this step, on 15 sites a nm². It assumes a free way to where the path begins, which may be a ready hole in the layer, so the real chance may be orders of magnitude lower.", "collisions_per_site_and_s_at_10_Pa": [5300.0, 4900.0, 4500.0], "log10_chance_per_collision_if_the_way_in_is_free": {"rev-vdW-DF2": [0.0, 0.0, 0.0], "r²SCAN+rVV10": [0.0, 0.0, 0.0], "optB88-vdW": [0.0, 0.0, 0.0], "RPBE": [-17.6, -15.5, -14.0], "range": [17.6, 15.5, 14.0], "range_without_RPBE": [0.0, 0.0, 0.0]}}}, "in_rev-vdW-DF2": {"apart": {"MoH2Cp2*": "Mo to 4 Mo; C to 1 Mo (×3); C to 3 Mo; C to 2 Mo (×2); H to 1 Mo; H to 2 Mo"}, "along_the_path": {"top": {"eV_against_the_top_on_the_structures_mesh": 0.0, "parting_Mo1–H23_Å": 3.58, "bonded": "Mo to 6 Mo; C to 1 Mo (×3); C to 3 Mo; C to 2 Mo (×2); H to 1 Mo (×2); H to 3 Mo"}, "after": {"eV_against_the_top_on_the_structures_mesh": -0.62, "parting_Mo1–H23_Å": 2.48, "bonded": "Mo to 6 Mo; C to 1 Mo (×3); C to 3 Mo; C to 2 Mo (×2); H to 1 Mo (×2); H to 3 Mo"}}, "at_the_top": {"bonds_to_the_slab_Å": {"Mo1–Mo(s)": [2.66, 2.73, 2.99, 3.08, 3.29, 3.3], "C2–Mo(s)": [2.14], "C4–Mo(s)": [2.39, 2.53, 2.59], "C6–Mo(s)": [2.17], "C8–Mo(s)": [2.26, 2.6], "C10–Mo(s)": [2.38, 2.43], "C20–Mo(s)": [2.38], "H21–Mo(s)": [2.08], "H22–Mo(s)": [1.9], "H23–Mo(s)": [1.77, 1.78, 1.93]}, "own_bonds_Å": {"C2–C4": 1.48, "Mo1–C6": 2.4, "C4–C6": 1.51, "C6–C8": 1.49, "C2–C10": 1.46, "C8–C10": 1.49, "Mo1–C12": 2.41, "Mo1–C14": 2.43, "C12–C14": 1.41, "Mo1–C16": 2.37, "C14–C16": 1.43, "Mo1–C18": 2.35, "C16–C18": 1.42, "Mo1–C20": 2.33, "C12–C20": 1.44, "C18–C20": 1.44, "Mo1–H22": 1.83}, "bader_charge_e": -1.45, "bader_charges_e": {"Mo1": 0.7, "C2": -0.22, "C4": -0.3, "C6": -0.39, "C8": -0.24, "C10": -0.25, "C12": -0.1, "C14": -0.1, "C16": -0.13, "C18": -0.14, "C20": -0.28}, "work_function_eV": {"the_layer_alone": 5.27, "with_it": 4.74}, "wavenumbers_cm-1": "495i 70 100 117 129 147 170 188 208 229 270 275 302 307 310 413 463 499 562 570 581 708 716 726 787 795 805 815 817 829 841 874 889 893 913 937 946 949 975 978 1012 1025 1034 1050 1087 1102 1122 1134 1179 1214 1228 1244 1281 1317 1340 1350 1387 1415 2091 2481 2797 3030 3075 3089 3104 3116 3132 3152 3162", "to_the_nearest_spectators_Å": ["H13–O(l) 2.25", "H23–O(l) 2.37", "H22–O(l) 2.43"], "structure_Å": "Mo1 0.00 0.00 0.93; C2 0.48 4.68 1.97; H3 1.00 5.27 2.72; C4 1.09 3.51 1.29; H5 2.14 3.31 1.53; C6 0.15 2.34 1.42; H7 0.53 1.68 2.23; C8 -1.17 2.99 1.62; H9 -1.99 2.43 2.07; C10 -0.95 4.42 1.97; H11 -1.64 4.97 2.61; C12 -1.90 -0.75 2.21; H13 -2.93 -0.60 1.89; C14 -1.16 0.08 3.06; H15 -1.51 1.01 3.51; C16 0.15 -0.47 3.24; H17 0.95 -0.06 3.85; C18 0.21 -1.71 2.54; H19 1.00 -2.45 2.59; C20 -1.06 -1.86 1.86; H21 -1.53 -2.85 1.53; H22 1.83 0.09 0.96; H23 -2.92 -0.41 -1.10; Mo(s) 1.91 0.83 -1.62; Mo(s) -0.42 -0.53 -1.72; Mo(s) -0.16 2.48 -0.73; Mo(s) -2.42 1.27 -0.93; Mo(s) -0.35 -2.85 -0.19; Mo(s) 1.96 -1.53 -0.03; Mo(s) 0.06 5.43 0.01; Mo(s) 2.20 3.81 -0.80; Mo(s) -2.28 4.15 0.01; Mo(s) -2.65 -2.01 -1.84; Mo(s) -4.82 -0.20 -0.82; O(l) -3.78 1.00 0.56; O(l) -3.86 -2.40 -0.23; O(l) 3.07 1.82 -0.21"}}, "notes": ["Where a top lies below the reactants or the products, the barrier is only the rise to the higher of those.", "In RPBE the reactant lies above the free molecule at this structure, so barriers and rates from that state mean little there."], "doubts": ["Some of these results are doubtful; see the notes after them."], "notes_on_the_results": {"doubts": ["MoH2Cp2* has a ring that lies on the surface, and holds its Mo by only one carbon, so it's well on the way to splitting.", "In rev-vdW-DF2 2 of 3 starts of MoH2Cp2* didn't stay as they were. The lowest of those became MoHCp2* + H*, 0.63 eV below the given state, which may be short-lived.", "On PET-MAD 7 of 56 starts of MoH2Cp2* broke up, so it may split where it reaches the slab, as most of those starts put it in a ready hole in the layer. Its state is only the lowest that stayed whole.", "MoH2Cp2* on the clean face has a ring that lies on the slab, and holds its Mo by only one carbon, so it's well on the way to splitting.", "On PET-MAD 18 of 112 starts of MoH2Cp2* on the clean face broke up, so it may split as it lands. Its state is only the lowest that stayed whole."]}, "run_times": ["a search for a fragment's layers with the learned potential PET-MAD (139 atoms): 3,742 s on 16 vCPUs (AMD EPYC).", "anneals by molecular dynamics, and relaxations with a learned potential, and not DFT (117 atoms): 138 s on one shared H100.", "relaxations with a learned potential, and not DFT (117 atoms): 1 s on one shared H100.", "rev-vdW-DF2 relaxation of a slab in our DFT code, 4 runs (117 atoms): 170 to 453 s each on 16 vCPUs (AMD EPYC, Intel Xeon).", "rev-vdW-DF2 single point on a slab in our DFT code, with a search for lower electronic states, 3 runs (117 to 140 atoms): 55 to 1,225 s each on 16 vCPUs (AMD EPYC, Intel Xeon).", "a search for a fragment's poses with the learned potential PET-MAD (122 atoms): 1,407 s on 16 vCPUs (AMD EPYC).", "a search for a step's saddles with the learned potential PET-MAD, 2 runs (122 to 140 atoms): 1,254 to 1,307 s each on 16 vCPUs (AMD EPYC, Intel Xeon).", "a search for a fragment's poses among spectators with the learned potential PET-MAD (140 atoms): 1,596 s on 16 vCPUs (AMD EPYC).", "rev-vdW-DF2 search for a saddle and its ends in our DFT code, with the learned potential PET-MAD choosing the steps (140 atoms): 4,146 s on 16 vCPUs (Intel Xeon).", "r²SCAN+rVV10 single point on a slab in our DFT code, with a search for lower electronic states, 2 runs (117 to 140 atoms): 299 to 414 s each on 16 vCPUs (AMD EPYC).", "optB88-vdW single point on a slab in our DFT code, with a search for lower electronic states, 2 runs (117 to 140 atoms): 70 to 87 s each on 16 vCPUs (AMD EPYC).", "RPBE single point on a slab in our DFT code, with a search for lower electronic states, 2 runs (117 to 140 atoms): 61 to 73 s each on 16 vCPUs (AMD EPYC).", "rev-vdW-DF2 force constants of an adsorbate by finite differences in our DFT code, 4 runs (140 atoms): 1,018 to 1,614 s each on 16 vCPUs (AMD EPYC)."]}